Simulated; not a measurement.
{"formula": "La4IrAsTe2", "space_group": "P2/m", "property": "magnetic ground state among collinear orders", "method": {"name": "r²SCAN+rVV10", "program": "dft", "known_error": "On metals with no moment on V to Ni or in an f shell in our tests, it told rightly whether a magnet has a net moment or is an antiferromagnet in 4 of 7, gave moments to 7 of 18 that have no magnetic order, and made weak magnets' moments several times too large. Its competing phases and elements may have used any of our builds. Put on one zero, their energies agreed within 0.13 meV per atom in nine of ten, but about one magnetic run in fifty ended in another state."}, "notes": ["The moments are spins alone, and a site's is that within a sphere whose radius is about 0.4 of its atom's shortest bond.", "A label such as La1 counts that element's sites, in the structure's order.", "The values with spin–orbit coupling rest on a further run, with no atom moved and the spins started along c. All the others leave it out.", "The polarisation is averaged over about 0.1 eV."], "caution": "Some of these results are doubtful; see the notes after them.", "structure": {"cell": {"a": 7.602, "b": 4.371, "c": 7.868, "beta": 107.37}, "sites": [["La", "2m", 0.239, 0, 0.7905], ["La", "2n", 0.2372, 0.5, 0.22], ["Ir", "1a", 0, 0, 0], ["As", "1e", 0.5, 0.5, 0], ["Te", "1f", 0, 0.5, 0.5], ["Te", "1g", 0.5, 0, 0.5]], "relaxed_in": "r²SCAN+rVV10", "starting_structure": "a calculated one from the Alexandria database"}, "values": {"magnetic_order": "ferromagnetic", "kind_of_order_is_decided_in_this_method": false, "net_moment_μB_per_formula_unit": 0.52, "magnetisation_T": 0.024, "site_moments_μB": {"La1": 0.03, "La2": 0.05}, "spin_polarisation_at_fermi_level_percent": 14, "with_spin_orbit": {"net_spin_moment_μB_per_formula_unit": 0.25}, "without_it_on_the_same_k_points": {"net_spin_moment_μB_per_formula_unit": 0.66}, "list_of_orders": [{"order": "parallel spins", "energy_meV_per_magnetic_atom": 0}, {"order": "no moments", "energy_meV_per_magnetic_atom": 0.9}]}, "ground_state": {"method": "r²SCAN+rVV10", "program": "dft", "energy_above_hull_meV_per_atom": 34}, "notes_on_the_results": {"notes": ["By their coarse meshes of k-points, the list's energies can be several meV off.", "The magnetic order is undecided, since the lowest states are too close to rank with confidence. One of them has no moments, and the values are for another. The pairs that Te bridges at over 140° are La–Te–La at 6.47 to 6.89 Å (180°). DFT often gives a metal weak moments that the real one lacks, so this one's may not be real.", "No state is clearly lower than this one, of those found from seven collinear starts. The list's distances and energies, per La, are from rougher runs with fewer k-points, on the structure relaxed from parallel spins. With the two compared states relaxed and with the full k-points, the best other state lies 1.4 meV per La higher. Most of the moment lies outside the spheres of the atoms that count as magnetic, so these energies aren't couplings between those atoms' spins. One rougher run, whose opposed spins are slight within the atomic spheres, ended 1.0 meV per La below parallel spins, and isn't counted among the other states."]}}